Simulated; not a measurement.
{"film": "Pt", "face": "Pt(111)", "precursor": "Pt(CH3)2(cod)", "co_reactants": ["N2O"], "abbreviations": {"cod": "1,5-cyclooctadiene, C8H12"}, "about": "A calculated cycle of thermal atomic layer deposition (ALD), in growth on one face of the film itself, so it says nothing of nucleation on another material. Its values are calculated, and use a measurement only where they say so. The precursor and the process may never have been tried, and volatility wasn't calculated. * marks an adsorbed species, (g) a gas and (s) a solid. Formulas show which atoms are joined, and no multiple bonds.", "caveat": "In rev-vdW-DF2's tests of this slab with Cl, CO and an adatom, a finer k-mesh than the energies' moved an energy of adsorption by up to 0.02 eV (1.5%), a wider cell (where the site was the same) by 0.03 eV (1.7%), and more held layers by 0.04 eV (2.7%), where the percentages are of those energies' mean size.", "series": ["Thermal ALD on Pt(111) with N2O, in which the metal's precursor changes", "Thermal ALD on Pt(111) from Pt(CH3)2(cod), in which the co-reactant changes", "Thermal ALD from Pt(CH3)2(cod) and N2O, in which the film or its face changes"], "conditions": "Pt(CH3)2(cod) at 10 Pa for 2 s, then N2O at 100 Pa for 10 s, each followed by 5 s in vacuum.", "method": {"slab": "The slab was cut from the crystal at rev-vdW-DF2's lattice (a = 3.954 Å), and is 6.8 Å thick, with its lowest 50% of atoms held.", "dft": "Plane-wave PAW DFT in our DFT code. Each adsorbed fragment and each step was calculated alone on a slab about 11 to 14 Å wide. Learned potentials proposed poses and paths, and rev-vdW-DF2 gave the structures and the adsorbates' harmonic vibrations. r²SCAN+rVV10, optB88-vdW and RPBE are single points on those. optB88-vdW is close kin to rev-vdW-DF2, so their agreement shows little. RPBE has no dispersion, and can leave a molecule unbound on those structures, which acts as a false barrier to its landing, so its kinetics means little for bulky precursors.", "network": "The steps were listed by rule: the loss of each ligand, the scissions of small fragments, chosen transfers of H and of ligands, and the ways to volatile products. A step outside that list may be faster. A metal complex or silane that any of our cycles doses is taken only in the pose in which it lands, even where a step makes it on the face. Some have a form that is lower by 0.2 to about 2 eV, so such a step can be far too slow. A larger ligand breaks down only by the one or two routes that a rough search with the learned potential PET-MAD found easiest, and takes H in one order. That choice matters: for one Ru precursor, adding other cycles' carbon fragments cut the growth 7 to 600 times, and the precursor's own deposition thousands of times.", "rates": "Harmonic transition-state theory, on the adsorbates' own modes less a saddle's lowest, with those under 50 cm⁻¹ raised to that, and ideal gases with their full entropy. There's no tunnelling, and equivalent paths count once. Diffusion and a molecule's landing in its adsorbed state are assumed to have no barrier. An atom joins or leaves a solid, with no barrier, as a bare adatom. On a flat face a lone one usually lies well above the solid, so the last ligand may leave more easily at a real step or island. A metal atom can also do so with one of the face's O, as at a kink, and in a further run with one halogen. Either can give etching, which may or may not be real. Where DFT's layers of a compound film's own elements, or of Al or Zn, gather into islands, atoms also pass straight between those and the solids, which can speed etching as well as growth, though a step's values are a lone adatom's. Other atoms first have to leave theirs.", "simulation": "Our own mean-field rate equations, with 15 sites a nm² and nothing fitted to measurements, ran from the clean face for up to 100 cycles. Residues can go on building up for thousands, so even a growth that isn't marked as still changing may later fall, or stop. By-products never return, one with a metal, Si or B but no C or H leaves no faster than its vapour pressure in that functional allows (where it isn't also a reactant, and the calculated solids and 100 Pa of O2 can make it up; RPBE's is often many powers of ten above the others', and can give false etching), and the face keeps its structure. In a cycle, residues stay on top and block the face, and a solid that their chemical potentials favour is only noted. The precursor was also run by itself, on the steps that all its cycles on this face share, and once more with its metal's carbides, nitrides, oxides and phosphides free to grow and one atomic layer of the film within reach. Any carbon of its own can also become graphite, with no barrier, in a third such run, and in no other. In those three its own O, and its N except on a nitride, are crowded as its other fragments are. No other solid has a surface of its own, so the model can miss the growth of an oxide that ends a real window. The cycles ended sooner only where they repeated exactly, or were very slow to integrate. Any others are marked as still changing if their deposit varied by over 5% plus 0.005 atoms a nm² in the last 30, unless they swing. A swing's mean can depend on the time steps. Bare foreign adatoms that are under 1e-20 a site name no solid, unless the face also holds islands of them, or bare carbon chains.", "crowding": "A fragment's binding weakens as in DFT's layers of it, or of one with the same two or more atoms other than H, and steeply beyond the densest, which a small cell can make too sharp for a large ligand. Any other, and NH3, is raised by the layer's spreading pressure times its van der Waals footprint, and if it's volatile by at most its binding. Any attraction in DFT's layers is left out, unless single atoms gather into islands. A gas with a calculated vapour pressure counts as volatile above 1e-4 Pa, a sharp switch that can itself start or stop the growth. Only this cycle's own layers lend their curves, so another cycle on this face may crowd the same fragment differently. A molecule that may lie on top of the layer takes almost no room, so one that evaporates slowly can pile up past a layer. A metal complex's saddle is raised as its reactants are, and any other by the mean of its two sides. There are no hydrogen bonds between unlike species, so NH3 and H2O are hindered too much. In 5678 of our rev-vdW-DF2 calculations of a fragment or a saddle in a layer of another, made after this rule was chosen, the mean rise was 0.52 eV, and 0.80 eV by this rule, whose mean error was 0.50 eV (77% of the rises' mean size). 40% of those layers were of O, CO, Cl or F, and 75% on pure metals. A full layer can jam, since a step's products need their whole size in it, which can give a false lack of growth. Growth can be very sensitive to those sizes: making one residue 7% smaller cut one cycle's a hundredfold, and giving fragments that differ only in H their own sizes, in place of one, moved some onsets by over 200 K, in several functionals alike. The model also assumes that H crowds only H, that bare metal atoms crowd only each other, that a co-reactant's own O, N, halogen, Si, B, Al or Zn species crowd only each other (but for O beside a halide or oxide precursor), and that all the rest crowd each other. In DFT's layers those groups do crowd each other. The assumption stands in for a real layer's defects and for reactions on top of it, so the groups' amounts can add up to more than a real face holds. One further run has a single group. Where a layer was calculated in two cells, and its lone fragment binds more strongly in the wider one than in the narrower, that gain is left out, as is any smaller repulsion."}, "checks_against_measurements": ["This model missed our pass mark against published processes (70% of each outcome right, and temperatures within 50 K, better than guessing their median and 75% in order). So did an earlier version, whose cases guided its changes. It ran at its own doses, on flat faces, and is fitted to no case, but wasn't built blind to any. Growth counted, self-limited or not, at any temperature that the paper tried, unless one foreign solid stayed favoured. The figures are rev-vdW-DF2's. Its new cases are too few for a pass. Of 6 processes that grew the metal, it grew it in 3, but all of those are just old cases with one more dose. In 6 that grew an oxide or a nitride, it grew no metal, but nothing else either. For 7 precursors, its temperatures of decomposition were a mean 219 K from the published ones (42% of the absolute temperature; +162 K with its sign), or 120 K (23%; +40 K) if their carbon can become graphite, against 85 K for guessing their median. Many of the published ones are only upper bounds, and one is disputed. On the old cases, which are no test of the changes, it grew the metal in 19 of the 24 that did (RPBE in 4, and rev-vdW-DF2 in 2 if every adsorbate crowds every other), and wrongly in 3 of the 11 that didn't. It was off by 78 K (16%; +58 K) in 18 lowest reported temperatures of growth, against 47 K for guessing, and by 267 K (50%; +255 K) in 8 of decomposition, or 126 K (24%; +37 K) with graphite, against 86 K. Temperatures outside 50 to 650 °C count as those ends, and without graphite 9 of the 15 precursors didn't decompose below 650 °C. Most of the processes that grew the metal burn the ligands of Ru, Rh or Ir, and none confirms the model's growth from a chloride, or of a silicide or an aluminide.", "The model also missed our pass mark on published processes for Co, Cu, Ni, Pt, W and four nitrides, with no silicide or aluminide among them. They were listed beforehand, but the model was then changed after runs on closely related cycles, and a few weren't calculated. In rev-vdW-DF2 it grew the metal in 13 of 15 that did (7 if every adsorbate crowds every other, and 4 in RPBE), though two of those were only a Cu precursor's own decomposition. The count stayed at 13 until more of nitrogen's steps were added, which made it 14, but that came after these results had been seen, so the gain is no test. It grew the metal in just 2 of 12 more that had been set aside as poorer tests. It grew a conducting nitride in 2 of 10 that did, and only from 450 °C. Of 28 that gave an oxide, another nitride or nothing, it wrongly grew the conductor in 11 (4 with that crowding), and nothing in 14. With O₂ or O₃ as the only co-reactant, all 12 processes of Co, Cu, Ni and W really gave oxides, but it gave the metal in 7. It was off by a mean 122 K (23% of the absolute temperature; +89 K with its sign) in 11 lowest reported temperatures of growth, most of all on the nitrides, against 79 K for guessing their median. In 11 temperatures of decomposition, many only bounds and none on Cu or Ni, it was off by 264 K (51%; +264 K), or 135 K (26%; +84 K) with graphite, against 66 K. Those figures count as 650 °C the 2 that didn't grow below that, and the 7 that didn't decompose (1 with graphite).", "Against the tabulated enthalpies of 26 whole reactions of 12 precursors (halides, carbonyls and RuO₄), for each molecule of precursor, the mean absolute error was 1.57 eV (47% of the mean size) in rev-vdW-DF2, 1.59 (47%) in r²SCAN+rVV10, 1.94 (57%) in optB88-vdW and 1.76 (52%) in RPBE. Every one was too far uphill in every method, so the methods' spread doesn't show this error. VASP repeated three of them in all but RPBE, and was a further 0.05 to 0.36 eV uphill (2% to 13% of the error). In rev-vdW-DF2, 93 differences between them of over 0.3 eV (5.1 on average) were 15% off, and 95% had the right sign. So rev-vdW-DF2 missed our pass mark (0.5 eV and 15%). For 3 that burn two precursors' ligands, the mean absolute error was 5.53 eV (8.9% of the mean size) in rev-vdW-DF2, 4.46 (7.1%) in r²SCAN+rVV10, 5.67 (9.1%) in optB88-vdW and 4.88 (7.8%) in RPBE. So rev-vdW-DF2 missed our pass mark (the same).", "Against 15 barriers of small molecules on Ru, Rh, Ir and NiAl, derived from measurements (three are those of functionals that match molecular beams, one of them RPBE), the mean absolute error was 0.41 eV (46% of the mean size) in rev-vdW-DF2, 0.50 (55%) in r²SCAN+rVV10, 0.35 (39%) in optB88-vdW and 0.16 (18%) in RPBE. On average rev-vdW-DF2 put the 7 from the gas 0.56 eV (77%) too low, the 5 splittings on the surface 0.29 eV (31%) too low and the 3 recombinations 0.28 eV (22%) too high. In rev-vdW-DF2, 29 differences between them of over 0.2 eV (0.87 on average) were 58% off, and 86% had the right sign. So rev-vdW-DF2 missed our pass mark (0.2 eV and 25%, with differences under 50% off and 85% right in sign). RPBE met it. Trends between faces are barely tested. No measured case had a halogen, a precursor or a large ligand, or was on Mo or a silicide.", "Against 9 binding energies of H, O and small molecules on Ru, Rh and Ir, derived from measurements, the mean absolute error was 0.33 eV (29% of the mean size) in rev-vdW-DF2, 0.49 (43%) in r²SCAN+rVV10, 0.33 (29%) in optB88-vdW and 0.29 (25%) in RPBE. In rev-vdW-DF2, all of them were too strong. RPBE's error is mostly that of NH₃ and two alkanes, which it binds too weakly or not at all. In rev-vdW-DF2, 7 differences between them of over 0.2 eV (0.61 on average) were 25% off, and 100% had the right sign. So rev-vdW-DF2 missed our pass mark (0.2 eV and 25%, with differences under 50% off and 85% right in sign). Trends between faces are barely tested. No measured case had a halogen, a precursor or a large ligand, or was on Mo or a compound."], "this_network": {"fragments": 113, "steps": {"with a saddle": 190, "with no saddle on their lowest proposed path": 6, "with an estimated top": 3, "left out for want of a value": 1}, "layers": 17, "left_out": ["CH3OH* → CH3* + OH*"]}, "how_steps_are_given": "Each functional's list is the reaction energy and the barrier (electronic, in eV), and log10 of the rate constant per second at 200, 300 and 400 °C. All are for the bare face, and count from reactants that lie apart, so crowding changes them. A rate is the constant times each reactant's coverage, and a landing's is for one site at its dose's pressure. The bonds and the prefactor are rev-vdW-DF2's, and the prefactor goes with the electronic barrier at 300 °C. The lists of fastest steps rank only scissions, chosen transfers and desorption, and not additions or most other reverse steps, which may be faster.", "cycle": {"simulation": "rev-vdW-DF2's at 400 °C", "outcome": "self-limited growth", "its last cycle's balance for each Pt atom, to two figures, without traces but with side reactions, which an endless supply of gas can make huge": "Pt(CH3)2(cod)(g) + 14 N2O(g) → Pt(s) + 0.054 cod(g) + 4.1 CO2(g) + 0.28 C2H2(g) + 2 HCN(g) + 2.8 CO(g) + 6.4 H2(g) + 12 N2(g) + 2.1 NO(g) + 0.25 O2(g) + 0.045 CH4(g) + 0.85 H2O(g)", "route": "One closed route along that cycle's net flows, for one unit of Pt. Others run beside it, so its net reaction needn't be the balance.", "net": {"reaction": "Pt(CH3)2(cod)(g) + 20 N2O(g) → Pt(s) + 10 CO2(g) + 9 H2(g) + 20 N2(g)", "electronic energy, and free energy at 200, 300 and 400 °C with each gas at 1 bar, in eV": {"rev-vdW-DF2": [-44.12, -58.53, -61.0, -63.54], "r²SCAN+rVV10": [-45.74, -60.14, -62.62, -65.15], "optB88-vdW": [-46.1, -60.5, -62.98, -65.51], "RPBE": [-46.17, -60.58, -63.05, -65.59]}, "agreement": "The functionals agree on the sign at 300 °C, where they differ by up to 2.05 eV, or 3% of its mean size.", "by_other_methods": {"about": "Enthalpy at 298 K, partly from measurement. The gases and the solid's free atoms are in each method, in Gaussians, with rev-vdW-DF2's vibrations. The atoms condense by their elements' measured enthalpies of sublimation (CRC Handbook, 2000), and a compound forms from its elements in rev-vdW-DF2. It has no spin–orbit coupling, whose lowering of a heavy atom would put deposition further downhill. No rate or simulation uses it. Against the tabulated enthalpies of 12 reductions of gaseous halides and oxides by H₂, the mean absolute error was 0.46 eV (20% of the mean size) in ωB97M-V, 0.55 (23%) in ωB97M(2) and 0.35 (15%) in CCSD(T). So ωB97M-V missed our pass mark (0.5 eV and 15%). On the 26 reactions by which the slabs' methods were checked, the mean absolute error was 0.72 eV (21% of the mean size) in ωB97M-V, 0.85 (25%) in ωB97M(2) and 0.32 (9.4%) in CCSD(T). On the 3 that burn ligands, the mean absolute error was 1.68 eV (2.7% of the mean size) in ωB97M-V, 1.68 (2.7%) in ωB97M(2) and 0.32 (2.1%) in CCSD(T) (on the 1 that gave a value). No scored case had Rh or Ir.", "enthalpy_at_25_°C_eV": {"CCSD(T)": -59.78, "ωB97M-V": -59.85, "ωB97M(2)": -58.88}}}, "doses": [{"dose": "Pt(CH3)2(cod)", "sum": "Pt(CH3)2(cod)(g) → Pt(s) + CCHCHCCCHCHC* + 1/2 CCHCHC* + 13/2 H2(g)", "steps": [{"step": "Pt(CH3)2(cod)(g) → Pt(CH3)2(cod)*", "rev-vdW-DF2": [-2.1, 0.0, 3.6, 3.6, 3.6], "r²SCAN+rVV10": [-2.68, 0.0, 3.6, 3.6, 3.6], "optB88-vdW": [-2.19, 0.0, 3.6, 3.6, 3.6], "RPBE": [0.37, 0.37, -6.4, -5.6, -5.0]}, {"step": "Pt(CH3)2(cod)* → Pt(CH3)(cod)* + CH3*, with no saddle by assumption", "note": "Many starts of Pt(CH3)2(cod)* fell apart as they relaxed on the learned potential PET-MAD, so the simulation lets it split and rejoin with no saddle, beside any path that has one. DFT didn't test that.", "reaction_energy_eV": {"rev-vdW-DF2": -0.61, "r²SCAN+rVV10": -0.64, "optB88-vdW": -0.59, "RPBE": -0.8}}, {"step": "Pt(CH3)(cod)* → Pt(cod)* + CH3*", "rev-vdW-DF2": [-0.84, 0.45, 9.0, 9.8, 10.3], "r²SCAN+rVV10": [-0.84, 0.5, 8.4, 9.3, 9.9], "optB88-vdW": [-0.84, 0.5, 8.4, 9.3, 9.9], "RPBE": [-1.31, 0.34, 10.1, 10.7, 11.1], "bonds_at_the_saddle": "Pt–C 2.28 Å", "log10_prefactor": 13.7}, {"step": "Pt(cod)* → Pt(cyclo[CH2CH2CHCHCH2CHCHCH])* + H*", "rev-vdW-DF2": [0.28, 1.15, 2.6, 4.4, 5.7], "r²SCAN+rVV10": [0.07, 1.18, 2.3, 4.1, 5.5], "optB88-vdW": [0.41, 1.16, 2.5, 4.3, 5.6], "RPBE": [0.87, 1.4, -0.1, 2.2, 3.8], "bonds_at_the_saddle": "C–H 1.60 Å", "log10_prefactor": 14.6}, {"step": "Pt(cyclo[CH2CH2CHCHCH2CHCHCH])* → Pt* + cyclo[CH2CH2CHCHCH2CHCHCH]*", "note": "Its top is the highest of several saddles.", "rev-vdW-DF2": [0.52, 1.34, -1.3, 1.2, 2.9], "r²SCAN+rVV10": [0.38, 1.27, -0.6, 1.7, 3.4], "optB88-vdW": [0.56, 1.37, -1.6, 0.9, 2.7], "RPBE": [0.91, 1.77, -5.9, -2.6, -0.3], "bonds_at_the_saddle": "Pt–C 2.69 Å", "log10_prefactor": 12.9}, {"step": "cyclo[CH2CH2CHCHCH2CHCHCH]* → cyclo[CCHCH2CH2CHCHCH2CH]* + H*", "rev-vdW-DF2": [0.06, 0.66, 7.5, 8.5, 9.2], "r²SCAN+rVV10": [-0.06, 0.6, 8.1, 9.0, 9.7], "optB88-vdW": [0.18, 0.77, 6.2, 7.5, 8.4], "RPBE": [0.16, 0.76, 6.4, 7.6, 8.5], "bonds_at_the_saddle": "C–H 1.58 Å", "log10_prefactor": 14.3}, {"step": "cyclo[CCHCH2CH2CHCHCH2CH]* → cyclo[CCH2CH2CHCCHCH2CH]* + H*", "rev-vdW-DF2": [-0.28, 0.48, 9.1, 9.7, 10.2], "r²SCAN+rVV10": [-0.33, 0.47, 9.2, 9.8, 10.2], "optB88-vdW": [-0.15, 0.62, 7.6, 8.5, 9.1], "RPBE": [-0.09, 0.68, 7.0, 8.0, 8.7], "bonds_at_the_saddle": "C–H 1.50 Å", "log10_prefactor": 13.9}, {"step": "cyclo[CCH2CH2CHCCHCH2CH]* → cyclo[CCHCH2CHCCHCH2CH]* + H*", "rev-vdW-DF2": [-0.07, 0.78, 6.0, 7.3, 8.2], "r²SCAN+rVV10": [-0.17, 0.75, 6.4, 7.6, 8.4], "optB88-vdW": [0.05, 0.9, 4.7, 6.2, 7.3], "RPBE": [0.09, 0.93, 4.4, 5.9, 7.0], "bonds_at_the_saddle": "C–H 1.58 Å", "log10_prefactor": 14.1}, {"step": "cyclo[CCHCH2CHCCHCH2CH]* → cyclo[CCCH2CHCCHCH2CH]* + H*", "rev-vdW-DF2": [0.21, 1.02, 3.6, 5.4, 6.6], "r²SCAN+rVV10": [0.05, 0.94, 4.4, 6.0, 7.1], "optB88-vdW": [0.33, 1.13, 2.4, 4.4, 5.7], "RPBE": [0.33, 1.14, 2.4, 4.3, 5.7], "bonds_at_the_saddle": "C–H 1.51 Å", "log10_prefactor": 14.3}, {"step": "cyclo[CCCH2CHCCHCH2CH]* → cyclo[CCCHCH2CHCCHCH]* + H*", "rev-vdW-DF2": [0.11, 1.05, 3.8, 5.5, 6.7], "r²SCAN+rVV10": [0.0, 1.1, 3.3, 5.0, 6.3], "optB88-vdW": [0.21, 1.07, 3.5, 5.3, 6.5], "RPBE": [0.23, 1.1, 3.2, 5.0, 6.3], "bonds_at_the_saddle": "C–H 1.35 Å", "log10_prefactor": 14.7}, {"step": "cyclo[CCCHCH2CHCCHCH]* → CCHCH2CHCCHCHC*", "rev-vdW-DF2": [-0.67, 1.03, 2.8, 4.7, 6.0], "r²SCAN+rVV10": [-0.81, 1.03, 2.8, 4.7, 6.0], "optB88-vdW": [-0.71, 0.99, 3.2, 5.0, 6.3], "RPBE": [-0.81, 0.97, 3.5, 5.2, 6.5], "bonds_at_the_saddle": "C–C 1.98 Å", "log10_prefactor": 13.7}, {"step": "CCHCH2CHCCHCHC* → CCHCHCHCCHCHC* + H*", "rev-vdW-DF2": [0.18, 1.07, 3.5, 5.3, 6.5], "r²SCAN+rVV10": [0.1, 1.13, 2.9, 4.7, 6.0], "optB88-vdW": [0.25, 1.11, 3.1, 4.9, 6.2], "RPBE": [0.31, 1.17, 2.5, 4.4, 5.7], "bonds_at_the_saddle": "C–H 1.52 Å", "log10_prefactor": 14.7}, {"step": "CCHCHCHCCHCHC* → CCHCHCCCHCHC* + H*", "rev-vdW-DF2": [0.01, 0.72, 7.1, 8.2, 9.0], "r²SCAN+rVV10": [0.04, 0.85, 5.7, 7.0, 8.0], "optB88-vdW": [-0.03, 0.68, 7.5, 8.6, 9.3], "RPBE": [-0.25, 0.49, 9.5, 10.2, 10.7], "bonds_at_the_saddle": "C–H 1.50 Å", "log10_prefactor": 14.5}, {"step": "CH3* → CH2* + H*", "times": "2", "rev-vdW-DF2": [0.09, 0.7, 5.6, 6.7, 7.5], "r²SCAN+rVV10": [-0.02, 0.63, 6.4, 7.3, 8.0], "optB88-vdW": [0.22, 0.83, 4.2, 5.6, 6.5], "RPBE": [0.28, 0.88, 3.7, 5.2, 6.2], "bonds_at_the_saddle": "C–H 1.54 Å", "log10_prefactor": 12.9}, {"step": "CH2* → CH* + H*", "times": "2", "rev-vdW-DF2": [-0.62, 0.18, 12.1, 12.3, 12.4], "r²SCAN+rVV10": [-0.77, 0.08, 13.0, 13.1, 13.1], "optB88-vdW": [-0.5, 0.28, 11.0, 11.3, 11.6], "RPBE": [-0.52, 0.27, 11.2, 11.5, 11.7], "bonds_at_the_saddle": "C–H 1.35 Å", "log10_prefactor": 13.9}, {"step": "CH* → C* + H*", "rev-vdW-DF2": [0.46, 1.2, 1.6, 3.6, 5.1], "r²SCAN+rVV10": [0.29, 1.1, 2.6, 4.5, 5.8], "optB88-vdW": [0.55, 1.3, 0.5, 2.8, 4.4], "RPBE": [0.61, 1.36, -0.1, 2.2, 3.9], "bonds_at_the_saddle": "C–H 1.54 Å", "log10_prefactor": 14.2}, {"step": "2 CH* → C2H2*", "times": "1/2", "note": "Its lowest proposed path had no saddle. Any further barrier is the height of a pose on that path over the lowest one.", "rev-vdW-DF2": [0.65, 1.58, -3.9, -0.9, 1.2], "r²SCAN+rVV10": [0.79, 1.68, -5.0, -1.8, 0.4], "optB88-vdW": [0.61, 1.58, -3.9, -0.9, 1.2], "RPBE": [0.66, 1.61, -4.2, -1.2, 0.9], "log10_prefactor": 13.0}, {"step": "C2H2* + C* → CHCHC*", "times": "1/2", "rev-vdW-DF2": [0.11, 1.41, -1.6, 1.0, 2.8], "r²SCAN+rVV10": [0.22, 1.59, -3.5, -0.6, 1.5], "optB88-vdW": [0.08, 1.36, -1.1, 1.4, 3.2], "RPBE": [0.05, 1.35, -0.9, 1.5, 3.3], "bonds_at_the_saddle": "C–C 2.11 Å", "log10_prefactor": 13.4}, {"step": "CHCHC* + C* → CCHCHC*", "times": "1/2", "rev-vdW-DF2": [-0.48, 1.35, -1.1, 1.4, 3.2], "r²SCAN+rVV10": [-0.31, 1.56, -3.3, -0.5, 1.5], "optB88-vdW": [-0.5, 1.33, -0.9, 1.5, 3.3], "RPBE": [-0.54, 1.31, -0.7, 1.7, 3.4], "bonds_at_the_saddle": "C–C 2.19 Å", "log10_prefactor": 13.3}, {"step": "2 H* → H2*, with no saddle by assumption", "times": "13/2", "note": "Many starts of H2* fell apart as they relaxed on the learned potential PET-MAD, so the simulation lets it split and rejoin with no saddle, beside any path that has one. DFT didn't test that.", "reaction_energy_eV": {"rev-vdW-DF2": 0.86, "r²SCAN+rVV10": 1.13, "optB88-vdW": 0.69, "RPBE": 0.65}}, {"step": "H2* → H2(g)", "times": "13/2", "rev-vdW-DF2": [0.06, 0.06, 11.6, 11.6, 11.5], "r²SCAN+rVV10": [0.08, 0.08, 11.4, 11.4, 11.3], "optB88-vdW": [0.07, 0.07, 11.5, 11.5, 11.4], "RPBE": [-0.04, 0.0, 12.7, 12.4, 12.3], "log10_prefactor": 12.1}, {"step": "Pt* → Pt(s)", "reaction_energy_eV": {"rev-vdW-DF2": -1.16, "r²SCAN+rVV10": -1.13, "optB88-vdW": -1.11, "RPBE": -1.03}}]}, {"dose": "N2O", "sum": "CCHCHCCCHCHC* + 1/2 CCHCHC* + 20 N2O(g) → 10 CO2(g) + 5/2 H2(g) + 20 N2(g)", "steps": [{"step": "N2O(g) → N2O*", "times": "20", "rev-vdW-DF2": [-0.2, 0.0, 5.0, 4.8, 4.7], "r²SCAN+rVV10": [-0.32, 0.0, 5.1, 5.0, 5.0], "optB88-vdW": [-0.22, 0.0, 5.1, 4.9, 4.8], "RPBE": [0.28, 0.28, -0.2, 0.5, 1.1]}, {"step": "N2O* → N2* + O*", "times": "20", "rev-vdW-DF2": [-1.73, 0.43, 7.9, 8.6, 9.1], "r²SCAN+rVV10": [-2.05, 0.4, 8.3, 8.9, 9.4], "optB88-vdW": [-1.76, 0.39, 8.4, 9.0, 9.4], "RPBE": [-1.34, 0.75, 4.6, 5.9, 6.8], "bonds_at_the_saddle": "N–O 1.65 Å", "log10_prefactor": 12.4}, {"step": "CCHCHCCCHCHC* + O* → CCHCHC(O)CCHCHC*", "rev-vdW-DF2": [-0.35, 1.03, 2.2, 4.1, 5.4], "r²SCAN+rVV10": [-0.36, 1.21, 0.2, 2.4, 4.0], "optB88-vdW": [-0.18, 1.03, 2.1, 4.0, 5.3], "RPBE": [-0.23, 1.09, 1.5, 3.5, 4.9], "bonds_at_the_saddle": "C–O 2.02 Å", "log10_prefactor": 13.1}, {"step": "CCHCHC(O)CCHCHC* → CCHCHCO* + CCHCHC*", "rev-vdW-DF2": [-0.47, 0.88, 4.1, 5.7, 6.8], "r²SCAN+rVV10": [-0.54, 0.86, 4.4, 5.9, 7.0], "optB88-vdW": [-0.56, 0.94, 3.5, 5.2, 6.4], "RPBE": [-0.71, 0.96, 3.3, 5.1, 6.3], "bonds_at_the_saddle": "C–C 1.97 Å", "log10_prefactor": 13.5}, {"step": "CCHCHC* + O* → CCHCHCO*", "times": "3/2", "rev-vdW-DF2": [-0.78, 1.65, -3.8, -0.8, 1.4], "r²SCAN+rVV10": [-0.42, 2.03, -7.9, -4.1, -1.5], "optB88-vdW": [-1.03, 1.51, -2.3, 0.4, 2.4], "RPBE": [-1.4, 1.39, -1.1, 1.5, 3.3], "bonds_at_the_saddle": "C–O 1.97 Å", "log10_prefactor": 13.7}, {"step": "CCHCHCO* → CHCHC* + CO*", "times": "5/2", "rev-vdW-DF2": [-0.48, 0.82, 4.9, 6.4, 7.4], "r²SCAN+rVV10": [-0.74, 0.72, 6.0, 7.2, 8.1], "optB88-vdW": [-0.28, 0.94, 3.6, 5.3, 6.4], "RPBE": [-0.19, 1.04, 2.6, 4.4, 5.7], "bonds_at_the_saddle": "C–C 2.10 Å", "log10_prefactor": 13.6}, {"step": "CHCHC* + O* → CCHCHO*", "times": "5/2", "rev-vdW-DF2": [-0.84, 1.17, 0.9, 3.1, 4.6], "r²SCAN+rVV10": [-0.65, 1.36, -1.1, 1.4, 3.1], "optB88-vdW": [-0.93, 1.13, 1.3, 3.4, 4.8], "RPBE": [-1.1, 1.12, 1.4, 3.5, 4.9], "bonds_at_the_saddle": "C–O 2.51 Å", "log10_prefactor": 13.3}, {"step": "CCHCHO* → CCHCO* + H*", "times": "5/2", "rev-vdW-DF2": [-0.35, 0.56, 8.8, 9.7, 10.3], "r²SCAN+rVV10": [-0.41, 0.59, 8.6, 9.4, 10.1], "optB88-vdW": [-0.26, 0.64, 8.0, 9.0, 9.7], "RPBE": [-0.38, 0.51, 9.4, 10.2, 10.7], "bonds_at_the_saddle": "C–H 1.50 Å", "log10_prefactor": 14.6}, {"step": "CCHCO* → CHC* + CO*", "times": "5/2", "rev-vdW-DF2": [0.0, 0.87, 5.2, 6.7, 7.8], "r²SCAN+rVV10": [-0.14, 0.86, 5.3, 6.8, 7.9], "optB88-vdW": [0.07, 0.85, 5.3, 6.9, 7.9], "RPBE": [0.09, 0.89, 5.0, 6.6, 7.7], "bonds_at_the_saddle": "C–C 2.21 Å", "log10_prefactor": 14.4}, {"step": "CHC* → CH* + C*", "times": "5/2", "rev-vdW-DF2": [-0.85, 0.67, 5.3, 6.5, 7.4], "r²SCAN+rVV10": [-1.0, 0.57, 6.3, 7.4, 8.1], "optB88-vdW": [-0.84, 0.76, 4.4, 5.8, 6.7], "RPBE": [-0.84, 0.81, 3.9, 5.3, 6.4], "bonds_at_the_saddle": "C–C 1.52 Å", "log10_prefactor": 12.4}, {"step": "N2* → N2(g)", "times": "20", "rev-vdW-DF2": [0.31, 0.31, 12.4, 12.8, 13.1], "r²SCAN+rVV10": [0.45, 0.45, 10.9, 11.6, 12.1], "optB88-vdW": [0.28, 0.28, 12.8, 13.1, 13.1], "RPBE": [-0.15, 0.0, 13.0, 13.1, 13.1], "log10_prefactor": 15.6}, {"step": "CH* → C* + H*", "times": "5/2", "values": "as above"}, {"step": "CO* + O* → CO2*", "times": "10", "rev-vdW-DF2": [-0.09, 1.02, 2.1, 4.0, 5.4], "r²SCAN+rVV10": [0.17, 1.14, 0.8, 3.0, 4.5], "optB88-vdW": [-0.21, 0.98, 2.5, 4.4, 5.7], "RPBE": [-0.72, 0.95, 2.9, 4.7, 6.0], "bonds_at_the_saddle": "O–C 1.96 Å", "log10_prefactor": 13.0}, {"step": "CO2* → CO2(g)", "times": "10", "rev-vdW-DF2": [0.17, 0.17, 12.3, 12.5, 12.6], "r²SCAN+rVV10": [0.26, 0.26, 11.4, 11.7, 11.9], "optB88-vdW": [0.23, 0.23, 11.7, 12.0, 12.2], "RPBE": [-0.1, 0.0, 13.0, 13.1, 13.1], "log10_prefactor": 14.0}, {"step": "H* + O* → OH*", "times": "5", "rev-vdW-DF2": [0.03, 1.01, 2.4, 4.3, 5.7], "r²SCAN+rVV10": [0.15, 1.2, 0.3, 2.6, 4.2], "optB88-vdW": [-0.04, 0.97, 2.8, 4.7, 6.0], "RPBE": [-0.11, 0.94, 3.2, 5.0, 6.2], "bonds_at_the_saddle": "O–H 1.64 Å", "log10_prefactor": 13.2}, {"step": "OH* + C* → COH*", "times": "5", "rev-vdW-DF2": [-1.29, 0.71, 5.7, 7.0, 7.9], "r²SCAN+rVV10": [-1.1, 0.84, 4.3, 5.8, 6.9], "optB88-vdW": [-1.31, 0.71, 5.7, 7.0, 8.0], "RPBE": [-1.55, 0.61, 6.8, 7.9, 8.7], "bonds_at_the_saddle": "C–O 2.21 Å", "log10_prefactor": 13.3}, {"step": "COH* → CO* + H*", "times": "5", "rev-vdW-DF2": [-0.48, 0.95, 4.2, 5.7, 6.8], "r²SCAN+rVV10": [-0.52, 1.0, 3.7, 5.3, 6.4], "optB88-vdW": [-0.47, 0.98, 3.9, 5.5, 6.6], "RPBE": [-0.48, 1.01, 3.6, 5.2, 6.4], "bonds_at_the_saddle": "O–H 1.31 Å", "log10_prefactor": 14.1}, {"step": "2 H* → H2*, with no saddle by assumption", "times": "5/2", "values": "as above"}, {"step": "H2* → H2(g)", "times": "5/2", "values": "as above"}]}]}, "competing_reactions": {"fastest_steps_of_each_reactant_and_ligand": {"Pt(CH3)2(cod)*": [{"step": "Pt(CH3)2(cod)* → Pt(CH3)(cod)* + CH3*, with no saddle by assumption", "values": "as above"}, {"step": "Pt(CH3)2(cod)* → Pt(CH3)2* + cod*", "note": "Its lowest proposed path only rose, with no saddle, so the barrier is a lower bound for that path.", "rev-vdW-DF2": [-0.49, 0.33, 10.9, 11.5, 11.9], "r²SCAN+rVV10": [-0.6, 0.36, 10.5, 11.2, 11.7], "optB88-vdW": [-0.43, 0.24, 11.9, 12.3, 12.6], "RPBE": [-0.66, 0.02, 13.0, 13.1, 13.1], "log10_prefactor": 14.4}, {"step": "Pt(CH3)2(cod)* → Pt(cyclo[CH2CH2CHCHCH2CHCHCH])(CH3)2* + H*", "rev-vdW-DF2": [-0.47, 0.51, 9.6, 10.4, 11.0], "r²SCAN+rVV10": [-0.65, 0.5, 9.6, 10.4, 11.0], "optB88-vdW": [-0.33, 0.49, 9.8, 10.6, 11.1], "RPBE": [-0.28, 0.45, 10.2, 10.9, 11.4], "bonds_at_the_saddle": "C–H 2.58 Å", "log10_prefactor": 14.9}, {"step": "Pt(CH3)2(cod)* → Pt(CH3)2(cod)(g)", "rev-vdW-DF2": [2.1, 2.1, -3.2, 0.6, 3.3], "r²SCAN+rVV10": [2.68, 2.68, -9.4, -4.5, -1.1], "optB88-vdW": [2.19, 2.19, -4.1, -0.2, 2.6], "RPBE": [-0.37, 0.0, 13.0, 13.1, 13.1], "log10_prefactor": 19.1}], "N2O*": [{"step": "N2O* → N2O(g)", "rev-vdW-DF2": [0.2, 0.2, 13.0, 13.1, 13.1], "r²SCAN+rVV10": [0.32, 0.32, 11.8, 12.3, 12.6], "optB88-vdW": [0.22, 0.22, 13.0, 13.1, 13.1], "RPBE": [-0.28, 0.0, 13.0, 13.1, 13.1], "log10_prefactor": 14.9}, {"step": "N2O* → NO* + N*", "rev-vdW-DF2": [-1.04, 0.32, 8.6, 9.1, 9.4], "r²SCAN+rVV10": [-1.32, 0.27, 9.1, 9.5, 9.8], "optB88-vdW": [-0.93, 0.34, 8.3, 8.8, 9.2], "RPBE": [-0.47, 0.62, 5.4, 6.4, 7.2], "bonds_at_the_saddle": "N–N 1.92 Å", "log10_prefactor": 11.9}, {"step": "N2O* → N2* + O*", "values": "as above"}], "CH3*": [{"step": "CH3* → CH2* + H*", "values": "as above"}, {"step": "CH3* + O* → CH2* + OH*", "rev-vdW-DF2": [0.12, 1.46, -2.0, 0.5, 2.2], "r²SCAN+rVV10": [0.13, 1.6, -3.4, -0.7, 1.2], "optB88-vdW": [0.19, 1.54, -2.8, -0.2, 1.6], "RPBE": [0.17, 1.55, -2.8, -0.2, 1.6], "bonds_at_the_saddle": "C–H 1.36 Å, H–O 1.22 Å", "log10_prefactor": 13.3}, {"step": "CH3* → CH3(g)", "rev-vdW-DF2": [2.28, 2.28, -7.2, -3.2, -0.5], "r²SCAN+rVV10": [2.24, 2.24, -6.8, -2.9, -0.2], "optB88-vdW": [2.25, 2.25, -6.9, -3.0, -0.3], "RPBE": [1.75, 1.75, -1.6, 1.4, 3.5], "log10_prefactor": 16.8}], "cod*": [{"step": "cod* → cyclo[CH2CH2CHCHCH2CHCHCH]* + H*", "rev-vdW-DF2": [-0.33, 0.67, 7.5, 8.5, 9.3], "r²SCAN+rVV10": [-0.48, 0.72, 7.1, 8.1, 8.9], "optB88-vdW": [-0.2, 0.68, 7.5, 8.5, 9.2], "RPBE": [-0.11, 0.73, 6.9, 8.1, 8.8], "bonds_at_the_saddle": "C–H 1.53 Å", "log10_prefactor": 14.4}, {"step": "cod* + O* → cyclo[CH2CH2CHCHCH2CHCHCH]* + OH*", "rev-vdW-DF2": [-0.3, 0.98, 3.7, 5.3, 6.5], "r²SCAN+rVV10": [-0.34, 1.02, 3.3, 5.0, 6.2], "optB88-vdW": [-0.24, 0.99, 3.6, 5.2, 6.4], "RPBE": [-0.22, 1.06, 2.8, 4.6, 5.9], "bonds_at_the_saddle": "C–H 1.32 Å, H–O 1.25 Å", "log10_prefactor": 13.9}, {"step": "cod* → cod(g)", "rev-vdW-DF2": [2.21, 2.21, -3.9, 0.2, 3.0], "r²SCAN+rVV10": [2.73, 2.73, -9.4, -4.4, -0.9], "optB88-vdW": [2.14, 2.14, -3.2, 0.8, 3.5], "RPBE": [0.17, 0.17, 13.0, 13.1, 13.1], "log10_prefactor": 19.6}]}, "the_precursor_alone": {"about": "One dose and purge of the precursor on the clean face at 400 °C, in rev-vdW-DF2's simulation.", "gases_given_off_less_taken_up_per_nm2": {"H2(g)": 14, "Pt(CH3)2(cod)(g)": -2.4, "C2H2(g)": 0.18, "cod(g)": 0.14, "CH4(g)": 0.11}, "left_on_each_nm2": {"CCHCHCHCCHCHC*": 2.3, "CCHCHC*": 0.59, "CCHCHCHC*": 0.21, "CHCCHCHC*": 0.19}, "one_of_its_routes": "Pt(CH3)2(cod)(g) → Pt(s) + CCHCHCHCCHCHC* + 1/2 CCHCHC* + 6 H2(g)", "steps": [{"step": "Pt(CH3)2(cod)(g) → Pt(CH3)2(cod)*", "values": "as above"}, {"step": "Pt(CH3)2(cod)* → Pt(CH3)(cod)* + CH3*, with no saddle by assumption", "values": "as above"}, {"step": "Pt(CH3)(cod)* → Pt(cod)* + CH3*", "values": "as above"}, {"step": "Pt(cod)* → Pt(cyclo[CH2CH2CHCHCH2CHCHCH])* + H*", "values": "as above"}, {"step": "Pt(cyclo[CH2CH2CHCHCH2CHCHCH])* → Pt* + cyclo[CH2CH2CHCHCH2CHCHCH]*", "values": "as above"}, {"step": "cyclo[CH2CH2CHCHCH2CHCHCH]* → cyclo[CCHCH2CH2CHCHCH2CH]* + H*", "values": "as above"}, {"step": "cyclo[CCHCH2CH2CHCHCH2CH]* → cyclo[CCH2CH2CHCCHCH2CH]* + H*", "values": "as above"}, {"step": "cyclo[CCH2CH2CHCCHCH2CH]* → cyclo[CCHCH2CHCCHCH2CH]* + H*", "values": "as above"}, {"step": "cyclo[CCHCH2CHCCHCH2CH]* → cyclo[CCCH2CHCCHCH2CH]* + H*", "values": "as above"}, {"step": "cyclo[CCCH2CHCCHCH2CH]* → cyclo[CCCHCH2CHCCHCH]* + H*", "values": "as above"}, {"step": "cyclo[CCCHCH2CHCCHCH]* → CCHCH2CHCCHCHC*", "values": "as above"}, {"step": "CCHCH2CHCCHCHC* → CCHCHCHCCHCHC* + H*", "values": "as above"}, {"step": "CH3* → CH2* + H*", "times": "2", "values": "as above"}, {"step": "CH2* → CH* + H*", "times": "2", "values": "as above"}, {"step": "CH* → C* + H*", "values": "as above"}, {"step": "2 CH* → C2H2*", "times": "1/2", "values": "as above"}, {"step": "C2H2* + C* → CHCHC*", "times": "1/2", "values": "as above"}, {"step": "CHCHC* + C* → CCHCHC*", "times": "1/2", "values": "as above"}, {"step": "2 H* → H2*, with no saddle by assumption", "times": "6", "values": "as above"}, {"step": "H2* → H2(g)", "times": "6", "values": "as above"}, {"step": "Pt* → Pt(s)", "values": "as above"}]}, "by_thermodynamics": {"about": "Each reactant's most favourable overall reaction by itself or with the film, whatever its rate, among the calculated solids and this network's gases, by rev-vdW-DF2's free energy at 300 °C.", "Pt(CH3)2(cod)": {"reaction": "Pt(CH3)2(cod)(g) → Pt(s) + 11/2 C(s) + 9/2 CH4(g)", "electronic energy, and free energy at 200, 300 and 400 °C with each gas at 1 bar, in eV": {"rev-vdW-DF2": [-4.5, -6.96, -7.41, -7.86], "r²SCAN+rVV10": [-4.66, -7.12, -7.57, -8.02], "optB88-vdW": [-4.57, -7.03, -7.49, -7.93], "RPBE": [-4.2, -6.66, -7.12, -7.56]}, "agreement": "The functionals agree on the sign at 300 °C, where they differ by up to 0.45 eV, or 6% of its mean size."}, "N2O": {"reaction": "3/4 Pt(s) + N2O(g) → 1/4 Pt3O4(s) + N2(g)", "electronic energy, and free energy at 200, 300 and 400 °C with each gas at 1 bar, in eV": {"rev-vdW-DF2": [-1.22, -1.18, -1.16, -1.15], "r²SCAN+rVV10": [-1.43, -1.39, -1.37, -1.36], "optB88-vdW": [-1.43, -1.39, -1.37, -1.36], "RPBE": [-0.91, -0.86, -0.85, -0.83]}, "agreement": "The functionals agree on the sign at 300 °C, where they differ by up to 0.52 eV, or 44% of its mean size."}}, "decomposition_in_the_gas": {"method": "Single points in Gaussian bases in our DFT code, on PBE0-D3(BJ) structures, for the single steps that a search with the learned potential OrbMol-v2 found likeliest. Saddles have transition-state theory's rates, and bonds that break without one a ceiling, from rejoining at every collision. The rates are for 10 Pa of the vapour in 100 Pa of N2, and are forward ones alone, so less is lost where the products rejoin. Surfaces, chains and routes of several steps aren't counted, and can be far faster. Against 5 measured rates of silanes' and aluminium alkyls' eliminations at high pressure, the rates were off by a mean factor of 18.1 in ωB97M-V, 19.8 in PBE0-D3(BJ) and 86.0 in r²SCAN-D4. As free-energy barriers, in ωB97M-V, 8 differences between them of over 0.2 eV (0.68 on average) were 29% off, and 100% had the right sign. So ωB97M-V missed our pass mark (tenfold, with differences under 50% off and 85% right in sign). No transition metal's rate was checked, nor the slowing at low pressure. These rates aren't in the simulation.", "Pt(CH3)2(cod)": {"fastest_at_400_°C": "Pt(CH3)2(cod) → Pt(CH3)2 + cod", "doubts": ["The total lacks Pt(CH3)2(cod) → Pt(cod) + C2H6, which has no rate but may be faster.", "A cyclic diene can pass its hydrogens to the metal and on to another ligand, or lose them as H2, in several steps, which the total lacks."], "log10 of a ceiling on the calculated channels' forward rate per second at 200, 300 and 400 °C": {"ωB97M-V": [-5.3, -0.9, 2.2], "PBE0-D3(BJ)": [-5.6, -1.1, 2.0], "r²SCAN-D4": [-6.0, -1.4, 1.7], "ωB97M(2)": [-8.2, -3.2, 0.2], "CCSD(T)": [-5.4, -0.9, 2.2]}}, "N2O": {"fastest_at_400_°C": "N2O → N2 + O", "doubts": ["Some of these results are doubtful; see the notes after them."], "log10 of a ceiling on the calculated channels' forward rate per second at 200, 300 and 400 °C": {"ωB97M-V": [-8.2, -5.2, -3.2], "PBE0-D3(BJ)": [-12.3, -8.5, -5.9], "r²SCAN-D4": [-14.2, -10.2, -7.3], "ωB97M(2)": [-8.5, -5.5, -3.4], "CCSD(T)": [-7.4, -4.6, -2.6]}, "notes_on_the_results": {"doubts": ["The fastest channel, N2O → N2 + O, needs a change of spin, so its real rate may be lower by many powers of ten."]}}}}, "simulated_growth": {"about": "Simulated every 25 °C. Growth is the metal's atoms a nm² in the last cycle, and counts from 0.15. It's unlimited, as in chemical vapour deposition, if it's over 30 or if a dose of the precursor by itself still deposits over a quarter as much after 200 to 1,900 s of it, on the shared steps, which lack any traps or routes that this cycle's add. That deposit may then still be changing, by tenfold or more. What one reactant deposits otherwise is named at about that share, and etching is a net loss of the metal. Such rates assume an endless supply of gas. Self-limited growth needn't be saturated, since the cycle may clear the residues that stop a reactant by itself. A window is where growth is self-limited, the metal's share of the deposit is within 9 at.% of the film's, the precursor doesn't go on depositing with its residues, and no foreign solid is named. One is named only if it's favoured at the end of every dose (in unlimited growth, of the precursor's), among the elements and the incomplete set of compounds, nearly all binary, that were calculated. The face also has to hold over one atom a nm² of each of its foreign elements, even if only in whole ligands, so a solid may be favoured within a window too. Of several, the one that gains most for each of its atoms is named, though another may be more stable. Where the cycles swing, and no solid passes that test in all of them, one that passes it in over half of them is named. All four functionals put every checked deposition from a halide, a carbonyl or RuO4 too far uphill, by about half of its enthalpy's mean size, so a lack of growth, or etching, may be false even where they agree.", "doubt": "As the precursor lands, a ligand already lets go of much of its hold on the metal, so its binding includes that, and its first barriers aren't those of the whole molecule. Whether a search finds such a form is partly chance, and can make similar precursors' binding differ by over 2 eV. The precursor's carbon has no sink in the model's main runs, so any that stays shuts the face, and limits the growth by assumption. A lack of deposition by the precursor alone, or a window's upper end, is therefore no sign that it's stable. In the other limit, if its carbon can also become graphite with no barrier, which may be too easy, the precursor alone first goes on depositing at 450 °C in rev-vdW-DF2. Only bare C atoms and chains become graphite, so any other fragments can jam the face, and delay that by over 100 K. Whether rev-vdW-DF2 has a window rests on which adsorbates are assumed to crowd each other.", "rev-vdW-DF2": {"outcomes": {"50 to 250 °C": "no growth of Pt, with solid C favoured", "275 to 350 °C": "self-limited growth, with solid C favoured", "375 to 650 °C": "self-limited growth"}, "°C": [100, 150, 200, 250, 300, 350, 400], "Pt in a cycle": [0, 0.011, 0.028, 0.069, 0.42, 1.9, 2.4], "Pt from the precursor alone, with no sink for its carbon": [0, 0.011, 0, 0, 0, 0, 0.013], "Pt from the precursor alone, if its residues can form solids, and its carbon graphite, with no barrier": [0, 0.011, 0.0078, 0, 0, 0, 0], "still_changing_in_the_last_cycle": "225 to 250 °C", "earlier_cycles_that_did_grow_where_the_last_doesn't,_if_ten_or_more": {"250 °C": 23}, "C left in broken ligands by its first dose": [9.6, 16, 18, 21, 23, 23, 23], "at_250_°C_where_the_cycles_give_no_growth": {"left_on_each_nm2": {"CCHCHC*": 2.9, "N*": 2.2, "CCHCHCHC*": 1.4, "O*": 0.17}, "most_limiting_step": "N2O* → N2* + O*, in the dose and purge of N2O. Its barrier on the bare face is 0.43 eV. Made ten times faster both ways, it raises the growth a few cycles later from 0.068 to 0.29, the most of 55 tried that pile up no residue. Over the last 20 of 200 more cycles the mean growth is 0.42 with that haste, and 0.063 without."}}, "r²SCAN+rVV10": {"outcomes": {"50 to 300 °C": "no growth of Pt, with solid C favoured", "325 to 400 °C": "self-limited growth, with solid C favoured", "425 to 650 °C": "self-limited growth"}, "°C": [100, 150, 200, 250, 300, 350, 400], "Pt in a cycle": [0, 0.007, 0, 0.017, 0.15, 0.69, 2.6], "Pt from the precursor alone, with no sink for its carbon": [0, 0.02, 0, 0, 0, 0, 0.0074], "Pt from the precursor alone, if its residues can form solids, and its carbon graphite, with no barrier": [0, 0.027, 0, 0, 0, 0, 0], "C left in broken ligands by its first dose": [12, 17, 18, 20, 22, 22, 22], "at_300_°C_where_the_cycles_give_no_growth": {"left_on_each_nm2": {"CCHCHC*": 4.0, "O*": 3.2, "N*": 1.0, "CCHCHCHC*": 0.34}, "most_limiting_step": "Pt(CH3)(cod)* → Pt(CH3)* + cod*, in the dose and purge of Pt(CH3)2(cod). Its barrier on the bare face is 0.58 eV. Made ten times faster both ways, it raises the growth a few cycles later from 0.14 to 0.31, the most of 60 tried that pile up no residue. Over the last 20 of 200 more cycles the mean growth is 0.29 with that haste, and 0.15 without."}}, "optB88-vdW": {"outcomes": {"50 to 175 °C": "no growth of Pt, with solid C favoured", "200 to 325 °C": "self-limited growth, with solid C favoured", "350 to 650 °C": "self-limited growth"}, "°C": [100, 150, 200, 250, 300, 350, 400], "Pt in a cycle": [0, 0.033, 0.37, 1.7, 2.7, 2.8], "Pt from the precursor alone, with no sink for its carbon": [0, 0.007, 0.013, 0, 0, 0, 0], "Pt from the precursor alone, if its residues can form solids, and its carbon graphite, with no barrier": [0, 0.007, 0.022, 0, 0, 0.021, 3.4], "still_changing_in_the_last_cycle": "200 to 225 °C", "earlier_cycles_that_did_grow_where_the_last_doesn't,_if_ten_or_more": {"175 °C": 26}, "C left in broken ligands by its first dose": [5.8, 14, 17, 21, 24, 24, 24], "at_175_°C_where_the_cycles_give_no_growth": {"left_on_each_nm2": {"O*": 2.1, "CCHCHC*": 1.7, "CH2C*": 0.88, "Pt(cyclo[CH2CH2CHCHCH2CHCHCH])*": 0.74}, "most_limiting_step": "Pt(CH3)2(cod)* → Pt(CH3)2* + cod*, in the dose and purge of Pt(CH3)2(cod). Its barrier on the bare face is 0.24 eV. Made ten times faster both ways, it raises the growth a few cycles later from 0.13 to 0.33, the most of 55 tried that pile up no residue. Over the last 20 of 200 more cycles the mean growth is 0.25 with that haste, and 0.1 without."}}, "RPBE": {"outcomes": {"50 to 650 °C": "no growth of Pt"}, "°C": [100, 150, 200, 250, 300, 350, 400], "Pt in a cycle": [0, 0, 0, 0, 0, 0, 0], "Pt from the precursor alone, with no sink for its carbon": [0, 0, 0, 0, 0, 0, 0], "Pt from the precursor alone, if its residues can form solids, and its carbon graphite, with no barrier": [0, 0, 0, 0, 0, 0, 0], "C left in broken ligands by its first dose": [0, 0, 0, 0, 0, 0, 0], "at_400_°C_where_the_cycles_give_no_growth": {"left_on_each_nm2": {"N*": 0.13}, "most_limiting_step": "Pt(CH3)2(cod)(g) → Pt(CH3)2(cod)*, in the dose and purge of Pt(CH3)2(cod). Its barrier on the bare face is 0.37 eV. Made ten times faster both ways, it raises the growth a few cycles later from 0.00015 to 0.00046, the most of 51 tried that pile up no residue. Over the last 20 of 200 more cycles the mean growth is 0.00047 with that haste, and 0.00012 without."}}, "rev-vdW-DF2, if every adsorbate crowds every other": {"50 to 650 °C": "no growth of Pt, with solid C favoured"}}, "one_simulated_cycle": {"about": "Cycle 4 of rev-vdW-DF2's simulation at 400 °C, on each nm². Only the largest amounts are given.", "doses": [{"dose": "Pt(CH3)2(cod)", "gases_given_off_less_taken_up": {"H2(g)": 14, "Pt(CH3)2(cod)(g)": -2.4, "H2O(g)": 0.78, "HCN(g)": 0.28, "CO(g)": 0.27, "cod(g)": 0.13, "CO2(g)": 0.12}, "left_after_its_purge": {"CCHCHCCCHCHC*": 2.2, "N*": 1.6, "CCHCHC*": 1.0, "CCHCHCHC*": 0.074}}, {"dose": "N2O", "gases_given_off_less_taken_up": {"N2O(g)": -35, "N2(g)": 30, "CO2(g)": 9.8, "CO(g)": 6.4, "NO(g)": 5.1, "HCN(g)": 4.6, "H2(g)": 1.4}, "left_after_its_purge": {"N*": 1.6, "O*": 1.3, "CN*": 0.28}}]}, "simulated_window_up_to_400_°C": {"rev-vdW-DF2": "375 to 400 °C", "r²SCAN+rVV10": "none", "optB88-vdW": "350 to 400 °C", "RPBE": "none", "agreement": "The functionals disagree on whether there is one.", "rev-vdW-DF2, if every adsorbate crowds every other": "none", "rev-vdW-DF2, if the steps whose tops weren't found have no barrier": "375 to 400 °C", "what the precursor's own deposition leaves of each window if its carbon can also become graphite with no barrier": {"rev-vdW-DF2": "375 to 400 °C", "optB88-vdW": "350 to 375 °C"}, "caveat": "Within rev-vdW-DF2's window, a long dose of the precursor by itself favours solid C. It might go on decomposing on that solid, which the model can't show, so a real window may end far lower.", "solids_within_a_cycle": "At 400 °C rev-vdW-DF2 favours solid C after Pt(CH3)2(cod), by 1.04 eV an atom. The model keeps such atoms on top, for another dose to remove, so a real film may be less pure, or that solid.", "self-limited growth, without the window's other conditions": {"rev-vdW-DF2": "275 to 400 °C", "r²SCAN+rVV10": "325 to 400 °C", "optB88-vdW": "200 to 400 °C", "RPBE": "none"}}}